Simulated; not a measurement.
{"series": "Guests making the same hops into vacancies of amorphous Ta₅₀C₂₅N₂₅, in which only the guest changes", "guest": "Be", "host": "amorphous Ta₅₀C₂₅N₂₅", "what": "One Be atom on a site of Ta, hopping into a vacancy of that site's element beside it. A real glass needn't diffuse by vacancies, which can close up, above all when it's warm.", "method": "Plane-wave PAW DFT in our DFT code, in neutral cells at the host's own lattice, with a Gaussian smearing of 0.1 eV and no vibrational terms. r²SCAN relaxed the atoms to about 0.025 eV/Å, and ran climbing-image elastic bands to 0.06, at the one k-point (¼, ¼, ¼) and without the program's default test that a top has only one unstable direction. Its energies are single points with a search for lower electronic states, on a shifted 2×2×2 mesh, with a smooth cutoff centred on 510 eV, and are extrapolated to no smearing. PBEsol and RPBE have the same structures, scaled to the host's volume in that functional, with no relaxation or search of their own, so a very low barrier can come out negative. They start from r²SCAN's state, or for a foreign guest from V to Ni afresh, with a moment on it.", "search": "The learned potential PET-MAD-S 1.6 tried 24 random vacancies, each with up to three of its nearest like atoms. 22 stayed open at both ends of a hop with a barrier, and each took its easiest such hop. r²SCAN ran 12 of them for the host's own atom, and these are among those that it confirmed. So they aren't a fair sample of all its sites, and probably favour that atom over a guest. A guest starts from that atom's band. The potential also relaxed three bowed paths for it, and r²SCAN ran the lowest that went another way, if that was about as low. Other neighbours' hops, and the vacancy's way back round the guest, weren't tried.", "definitions": "The substitution energy is that of exchanging a host atom for the guest, with both elements as reservoirs. It and the binding count from any lower state to which the host relaxed once its atom was put back (host_settled_by_eV). A vacancy's formation energy is against its own element too. The binding is positive where the guest makes the vacancy cheaper to form. The barrier is the path's top over its start. The activation over the host's own atom is the guest's barrier, less that atom's on the same hop and less the binding. An element's reference is its crystal, relaxed in each functional: hexagonal close-packed Be; body-centred cubic Ta. A rate is (kT/h) exp(−barrier/kT), with that prefactor assumed, for a guest that is already at the start. It ignores the hop back, and so is no rate of diffusion. Neighbours lie within 0.45 Å of the sum of the two covalent radii. Charges and volumes are Bader's, and are null where the program warned of unstable basins at or beside the guest, and for Be, whose charges proved erratic. Moments are Hirshfeld's, and in a host that is otherwise no magnet a small one on the cell alone may be an artefact. atoms_near lists those within 3.6 Å of the guest, by their x, y and z from it in Å. band is at the one k-point, and gives each image's distance of the guest from its start in Å, and its energy in eV. Of the other bands, an unfinished one was usually stopped as too high, so its top is no saddle, and one to no well ends under 0.05 eV below its top. band's_warnings are the program's own codes. estimated_change_at_a_relaxed_volume_eV comes from the pressures and the bulk modulus, and isn't included in any value.", "lab_check": "This sort of host hasn't been checked. In metallic glasses, changes between guests in the main method's mean activation over the host's own atom missed those in measured activation energies of diffusion by 105% of their size.", "known_errors": "Sites differ, and one guest's barriers in one host scatter by a median 60% of their mean. A missed path leaves a barrier too high. Twice as many bowed paths from another seed moved 48 barriers by a mean of 0.000 eV (0.0% of their mean size). Going from the one k-point to the mesh moved 1309 barriers of voids and vacancies by a mean of 0.05 eV (5% of their mean size), and a 3×3×3 mesh then moved 16 voids' barriers by a mean of 0.02 eV (1% of their mean size). VASP's r²SCAN, on the same structures, differed from 23 barriers by a mean of 0.005 eV (0.5% of their mean size). The test of a top's order left 13 voids' barriers unchanged, 12 of them in metallic glasses. Three more, in trial cells of nitrides, gave no comparison, as the repeat found a lower start. No larger cell was tried.", "the_host": {"cells": "3 periodic cells with no surface, chosen from four or five for a low energy and no strong Bragg peak, though so small a cell can be partly ordered or demixed. Learned potentials quenched them from the melt (NEP89, under 1 GPa, at about 800 K/ps; PET-MAD-S 1.6 at about 400 K/ps), with springs to keep hot anions from pairing. The learned PET-MAD-S 1.6 annealed each briefly and kept whichever of 370 or more local disturbances, swaps of unlike atoms among them, lowered it, and r²SCAN relaxed it to about zero stress. Such a glass can still settle further, and a deposited film can be more porous, less pure or crystalline.", "atoms_in_a_cell": {"C": 28, "N": 28, "Ta": 56}, "in_r²SCAN_without_spin": {"density_g_cm3": 13.26, "one_cell's_rough_bulk_modulus_GPa": 240, "states_at_the_Fermi_level_per_eV_and_atom": 0.29, "mean_Bader_charges_e": {"C": -1.75, "N": -1.7, "Ta": 1.73}}}, "over_the_hops": {"on_Ta_sites": {"substitution_energy_eV": {"count": 4, "mean": {"r²SCAN": 1.21, "PBEsol": 1.39, "RPBE": 1.11}, "r²SCAN's_range": [0.9, 1.53], "r²SCAN's_standard_error": 0.17, "methods'_agreement_beyond_0.05_eV": {"on_each_member's_sign": {"agree": 4, "disagree": 0}, "on_each_pair's_order": {"agree": 4, "disagree": 0, "too_close_to_tell": 2}}}, "binding_to_the_vacancy_eV": {"count": 1, "mean": {"r²SCAN": 0.27, "PBEsol": 0.08, "RPBE": 0.15}, "methods'_agreement_beyond_0.05_eV": {"on_each_member's_sign": {"agree": 1, "disagree": 0}}}, "barrier_eV": {"count": 2, "mean": {"r²SCAN": 0.44, "PBEsol": 0.36, "RPBE": 0.44}, "r²SCAN's_range": [0.38, 0.5], "r²SCAN's_standard_error": 0.06, "methods'_agreement_beyond_0.05_eV": {"on_each_member's_sign": {"agree": 2, "disagree": 0}, "on_each_pair's_order": {"agree": 0, "disagree": 1}}}, "activation_over_the_host's_own_atom_eV": {"count": 1, "mean": {"r²SCAN": -1.31, "PBEsol": -1.43, "RPBE": -1.23}, "methods'_agreement_beyond_0.05_eV": {"on_each_member's_sign": {"agree": 1, "disagree": 0}}}}}, "hops": [{"hop": 1, "cell": 1, "between_sites_of": "Ta", "barrier_eV": {"r²SCAN": 0.5, "PBEsol": 0.22, "RPBE": 0.46}, "end_over_start_eV": {"r²SCAN": -0.57, "PBEsol": -0.67, "RPBE": -0.51}, "substitution_energy_eV": {"r²SCAN": 0.9, "PBEsol": 1.09, "RPBE": 0.89}, "binding_to_the_vacancy_eV": {"r²SCAN": 0.27, "PBEsol": 0.08, "RPBE": 0.15}, "activation_over_the_host's_own_atom_eV": {"r²SCAN": -1.31, "PBEsol": -1.43, "RPBE": -1.23}, "barrier_of_the_host's_own_atom_eV": {"r²SCAN": 1.54, "PBEsol": 1.58, "RPBE": 1.54}, "vacancy's_formation_energy_with_no_guest_eV": {"r²SCAN": 2.7, "PBEsol": 3.16, "RPBE": 2.43}, "log10_of_the_hop's_rate_per_s": {"100 °C": {"r²SCAN": 6.2, "PBEsol": 9.9, "RPBE": 6.7, "spread": 3.7}, "400 °C": {"r²SCAN": 9.4, "PBEsol": 11.5, "RPBE": 9.7, "spread": 2.1}}, "in_r²SCAN": {"with_no_vacancy": {"distance_from_the_site_Å": 0.3, "neighbours": {"C": {"count": 2, "shortest_Å": 1.84, "mean_Å": 1.87}, "Ta": {"count": 5, "shortest_Å": 2.62, "mean_Å": 2.82}}, "charge_e": null, "moment_μB": 0.0}, "at_the_start": {"neighbours": {"C": {"count": 2, "shortest_Å": 1.8, "mean_Å": 1.81}, "Ta": {"count": 3, "shortest_Å": 2.74, "mean_Å": 2.83}}, "charge_e": null, "moment_μB": 0.0, "atoms_near": "C -0.53 -1.05 -1.36; C -0.08 1.73 0.54; Ta 0.02 -2.72 -0.35; Ta 0.85 0.74 2.55; Ta -0.72 0.49 -2.82; C -2.82 -1.22 0.66; N -2.33 1.54 -1.76; C 0.60 1.96 -2.61; Ta 0.92 -2.17 2.37; Ta -2.39 -0.07 2.45; Ta -1.47 2.66 1.70; Ta -0.89 3.10 -1.36; N 2.99 -0.46 -1.76; Ta -3.44 0.59 -0.40; N 1.87 -2.95 0.55"}, "at_the_top": {"neighbours": {"C": {"count": 3, "shortest_Å": 1.98, "mean_Å": 2.04}, "Ta": {"count": 2, "shortest_Å": 2.57, "mean_Å": 2.82}}, "charge_e": null, "moment_μB": 0.0}, "moving_most_across_the_top": "the guest", "at_the_end": {"neighbours": {"C": {"count": 1, "shortest_Å": 1.86, "mean_Å": 1.86}, "N": {"count": 2, "shortest_Å": 1.66, "mean_Å": 1.69}, "Ta": {"count": 3, "shortest_Å": 2.79, "mean_Å": 2.95}}, "charge_e": null, "moment_μB": 0.0}, "jump_Å": 2.78, "neighbours_left_behind": 5, "other_atoms_that_moved_over_1_Å": [], "band": [[0.0, 0.0], [0.6, 0.18], [1.0, 0.39], [1.3, 0.54], [1.8, 0.32], [2.0, 0.22], [2.4, 0.03], [2.8, -0.53]], "other_bands'_tops_eV": ["0.54"], "moved_with_spin": false, "rise_in_the_cell's_pressure_from_start_to_top_GPa": -0.83, "estimated_change_at_a_relaxed_volume_eV": {"barrier": -0.03}}}, {"hop": 2, "cell": 2, "between_sites_of": "Ta", "no_binding": "The guest's places with and without the vacancy are 1.1 Å apart, so the difference between two sites might count as binding.", "barrier_eV": {"r²SCAN": 0.38, "PBEsol": 0.5, "RPBE": 0.42}, "end_over_start_eV": {"r²SCAN": -0.15, "PBEsol": -0.16, "RPBE": -0.16}, "substitution_energy_eV": {"r²SCAN": 1.48, "PBEsol": 1.76, "RPBE": 1.34}, "barrier_of_the_host's_own_atom_eV": {"r²SCAN": 1.11, "PBEsol": 1.12, "RPBE": 0.91}, "vacancy's_formation_energy_with_no_guest_eV": {"r²SCAN": 2.4, "PBEsol": 2.93, "RPBE": 2.15}, "log10_of_the_hop's_rate_per_s": {"100 °C": {"r²SCAN": 7.7, "PBEsol": 6.1, "RPBE": 7.2, "spread": 1.6}, "400 °C": {"r²SCAN": 10.3, "PBEsol": 9.4, "RPBE": 10.0, "spread": 0.9}}, "in_r²SCAN": {"with_no_vacancy": {"distance_from_the_site_Å": 1.0, "neighbours": {"N": {"count": 2, "shortest_Å": 1.62, "mean_Å": 1.64}, "Ta": {"count": 5, "shortest_Å": 2.41, "mean_Å": 2.76}}, "charge_e": null, "moment_μB": 0.0}, "at_the_start": {"neighbours": {"C": {"count": 2, "shortest_Å": 1.8, "mean_Å": 1.87}, "N": {"count": 1, "shortest_Å": 1.93, "mean_Å": 1.93}, "Ta": {"count": 4, "shortest_Å": 2.55, "mean_Å": 2.75}}, "charge_e": null, "moment_μB": 0.0, "atoms_near": "C 0.48 0.93 -1.46; N -1.42 -1.09 -0.72; C 0.74 0.86 1.57; Ta 0.29 2.53 0.17; Ta -2.34 0.90 -0.94; Ta -1.45 0.66 2.27; N -1.60 -1.34 1.92; Ta 0.08 -0.76 -2.88; C 1.39 -2.01 -1.71; C 1.37 2.04 -1.73; Ta -0.34 -2.96 -0.89; C -1.54 2.86 -1.07; C 0.75 -3.25 0.88; Ta 1.79 -0.14 3.04"}, "at_the_top": {"neighbours": {"C": {"count": 2, "shortest_Å": 1.72, "mean_Å": 1.73}, "Ta": {"count": 2, "shortest_Å": 2.65, "mean_Å": 2.83}}, "charge_e": null, "moment_μB": 0.0, "atoms_near": "C -0.76 1.31 -0.83; C -0.07 -1.51 -0.84; Ta -1.33 -0.44 -2.25; C 0.11 2.52 -0.88; C -0.62 1.19 2.34; C 2.51 0.15 -1.10; Ta 1.42 -1.12 -2.40; Ta -1.18 2.73 0.96; Ta 1.06 -3.06 0.05; Ta -1.86 -2.70 -0.25; N -3.21 -0.90 -0.10; C 2.22 -1.99 1.52; C -0.74 -2.95 1.55; Ta 1.91 1.94 -2.06"}, "moving_most_across_the_top": "the guest", "at_the_end": {"neighbours": {"C": {"count": 3, "shortest_Å": 1.79, "mean_Å": 1.8}, "Ta": {"count": 3, "shortest_Å": 2.5, "mean_Å": 2.62}}, "charge_e": null, "moment_μB": 0.0}, "jump_Å": 2.48, "neighbours_left_behind": 5, "other_atoms_that_moved_over_1_Å": [], "band": [[0.0, 0.0], [0.5, 0.08], [0.8, 0.16], [1.2, 0.15], [1.6, 0.29], [2.1, 0.08], [2.4, -0.24], [2.5, -0.3]], "other_bands'_tops_eV": ["0.29"], "moved_with_spin": false, "rise_in_the_cell's_pressure_from_start_to_top_GPa": 0.25, "estimated_change_at_a_relaxed_volume_eV": {"barrier": 0.0}}}, {"hop": 3, "cell": 2, "between_sites_of": "Ta", "no_barrier": "From both sites the guest relaxed to within 1 Å of one place, so it makes no hop between them.", "no_binding": "The guest's places with and without the vacancy are 1.1 Å apart, so the difference between two sites might count as binding.", "substitution_energy_eV": {"r²SCAN": 1.53, "PBEsol": 1.58, "RPBE": 1.38}, "barrier_of_the_host's_own_atom_eV": {"r²SCAN": 0.99, "PBEsol": 0.83, "RPBE": 0.94}, "vacancy's_formation_energy_with_no_guest_eV": {"r²SCAN": 2.45, "PBEsol": 3.0, "RPBE": 2.22}, "in_r²SCAN": {"with_no_vacancy": {"distance_from_the_site_Å": 0.6, "neighbours": {"C": {"count": 2, "shortest_Å": 1.79, "mean_Å": 1.81}, "N": {"count": 1, "shortest_Å": 2.02, "mean_Å": 2.02}, "Ta": {"count": 6, "shortest_Å": 2.56, "mean_Å": 2.8}}, "charge_e": null, "moment_μB": 0.0}, "at_the_start": {"neighbours": {"C": {"count": 2, "shortest_Å": 1.76, "mean_Å": 1.89}, "N": {"count": 1, "shortest_Å": 1.73, "mean_Å": 1.73}, "Ta": {"count": 3, "shortest_Å": 2.63, "mean_Å": 2.85}}, "charge_e": null, "moment_μB": 0.0}}}, {"hop": 4, "cell": 3, "between_sites_of": "Ta", "no_barrier": "From both sites the guest relaxed to within 1 Å of one place, so it makes no hop between them.", "no_binding": "The guest's places with and without the vacancy are 1.6 Å apart, so the difference between two sites might count as binding.", "doubts": ["At the start, the guest lies over 1 Å from its place in the hop of the host's own atom."], "substitution_energy_eV": {"r²SCAN": 0.93, "PBEsol": 1.14, "RPBE": 0.83}, "barrier_of_the_host's_own_atom_eV": {"r²SCAN": 1.76, "PBEsol": 1.78, "RPBE": 1.61}, "vacancy's_formation_energy_with_no_guest_eV": {"PBEsol": 3.62, "RPBE": 2.88}, "in_r²SCAN": {"with_no_vacancy": {"distance_from_the_site_Å": 0.6, "neighbours": {"N": {"count": 4, "shortest_Å": 1.74, "mean_Å": 1.79}, "Ta": {"count": 3, "shortest_Å": 2.65, "mean_Å": 2.68}}, "charge_e": null, "moment_μB": 0.0}, "at_the_start": {"neighbours": {"C": {"count": 1, "shortest_Å": 1.83, "mean_Å": 1.83}, "N": {"count": 2, "shortest_Å": 1.65, "mean_Å": 1.66}, "Ta": {"count": 3, "shortest_Å": 2.9, "mean_Å": 2.99}}, "charge_e": null, "moment_μB": 0.0, "atoms_near": "N -0.80 -1.35 -0.52; N 1.66 -0.17 0.04; C -1.15 1.35 0.44; Ta -0.27 2.79 -0.72; Ta 1.92 -2.15 0.84; Ta -2.75 -0.95 -0.96; N -0.13 1.84 -2.55; Ta -1.12 -2.88 0.76; C 1.63 -0.89 2.60; N 1.55 -1.31 -2.59; Ta -0.26 -2.38 -2.29; N -1.56 -1.67 2.41; Ta 2.90 0.56 1.61; Ta 3.14 -0.21 -1.36; C 0.79 -3.43 -0.35; N -1.84 -0.83 -2.96"}}}], "run_times": ["r²SCAN relaxations and elastic bands in our DFT code, for a hop into a vacancy, 4 runs (111 atoms): 32 to 45 s each on one H200.", "searches for lower electronic states, and single points in r²SCAN, PBEsol and RPBE, in our DFT code, 6 runs (111 to 112 atoms): 37 to 116 s each on one H200.", "a search for paths on the learned potential PET-MAD-S 1.6, 4 runs (111 atoms): 63 to 786 s each on 4 vCPUs (AMD EPYC, Intel Xeon).", "r²SCAN relaxations and elastic bands in our DFT code, for a hop into a vacancy, 4 runs (111 atoms): 19 to 47 s each on one H100.", "searches for lower electronic states, and single points in r²SCAN, PBEsol and RPBE, in our DFT code, 9 runs (111 to 112 atoms): 36 to 114 s each on one H100.", "r²SCAN relaxations in our DFT code, of a guest on the host's site, 4 runs (112 atoms): 281 to 475 s each on 8 vCPUs (AMD EPYC 9755).", "r²SCAN relaxation of an element's crystal in our DFT code, 2 runs (1 to 2 atoms): 7 to 11 s each on 8 vCPUs (AMD EPYC).", "PBEsol relaxation of an element's crystal in our DFT code, 2 runs (1 to 2 atoms): 6 to 8 s each on 8 vCPUs (AMD EPYC).", "RPBE relaxation of an element's crystal in our DFT code, 2 runs (1 to 2 atoms): 6 to 9 s each on 8 vCPUs (AMD EPYC)."]}